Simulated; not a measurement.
{"formula": "Ca7InN4", "space_group": "Pbam", "property": "relaxed structure and formation energy", "method": {"name": "r²SCAN", "program": "dft", "known_error": "On compounds other than oxides and halides in our tests, it missed measured formation enthalpies by 0.06 eV per atom and volumes by 1.6% on average. Its competing phases and elements may have used any of our builds. Put on one zero, their energies agreed within 0.13 meV per atom in nine of ten, but about one magnetic run in fifty ended in another state."}, "notes": ["A learned potential took the relaxation's first steps, and DFT finished it. No distortion of lower symmetry was looked for, except any that an order of spins or orbitals brings, so the crystal may be unstable against one.", "The hull is built from a list of measured and predicted phases of these elements, in the same method. Most of those were relaxed by a learned potential and then loosely by DFT, which in a few left the potential's cell as it was.", "A label such as Ca1 counts that element's sites, in the structure's order.", "The formation energy is relative to fcc Ca, tetragonal In and N₂ molecules."], "caution": "Some of these results are doubtful; see the notes after them.", "structure": {"cell": {"a": 11.601, "b": 12.006, "c": 3.603}, "sites": [["Ca", "2a", 0, 0, 0], ["Ca", "4g", 0.2354, 0.1717, 0], ["Ca", "4h", 0.0212, 0.7667, 0.5], ["Ca", "4h", 0.2325, 0.929, 0.5], ["In", "2c", 0, 0.5, 0], ["N", "4g", 0.1411, 0.8322, 0], ["N", "4h", 0.13, 0.1019, 0.5]], "relaxed_in": "r²SCAN", "before_relaxation": {"source": "a calculated one from the Alexandria database", "space_group": "Pbam", "cell": {"a": 11.68, "b": 12.086, "c": 3.623}, "sites": [["Ca", "2a", 0, 0, 0], ["Ca", "4g", 0.2339, 0.1729, 0], ["Ca", "4h", 0.0227, 0.7667, 0.5], ["Ca", "4h", 0.2329, 0.9306, 0.5], ["In", "2c", 0, 0.5, 0], ["N", "4g", 0.1422, 0.833, 0], ["N", "4h", 0.1289, 0.1025, 0.5]]}}, "values": {"formation_energy_eV_per_atom": -0.905, "energy_above_hull_meV_per_atom": 9, "cohesive_energy_eV_per_atom": 3.92, "band_gap_eV": 0.0, "states_at_fermi_level_per_eV_per_atom": 0.11, "unenhanced_sommerfeld_coefficient_mJ_per_K2_per_mol_of_atoms": 0.26, "density_g_per_cm3": 2.99, "volume_Å3_per_atom": 20.91, "magnetic_order": "antiferromagnetic", "kind_of_order_is_decided_in_this_method": true, "net_moment_μB_per_formula_unit": 0.0, "dimensions_of_bonding": 3, "is_polar": false, "nearest_neighbours_Å": {"Ca–N": 2.33, "In–In": 3.6}, "neighbours": {"Ca1": "6 N (2 at 2.60 and 4 at 2.65 Å) [CaN₆ octahedron, angles 86 to 94°]", "Ca2": "3 N (2 at 2.33 and 1 at 2.40 Å), 11 Ca at 3.42 to 3.60 Å and 1 In at 3.70 Å", "Ca3 and Ca4": "3 N at 2.36 to 2.41 Å, 9 Ca at 3.13 to 3.60 Å and 2 In at 3.68 to 3.69 Å", "In": "2 In at 3.60 Å and 10 Ca (4 at 3.68, 4 at 3.69 and 2 at 3.70 Å) [cuboctahedron]", "N1 and N2": "6 Ca at 2.33 to 2.65 Å [NCa₆ octahedron, uneven bonds, angles 81 to 101°]"}, "lowest_mixture_of_other_formulas": [{"formula": "Ca3N2", "space_group": "Ia-3", "share_of_atoms": 0.648, "formation_energy_eV_per_atom": -0.953, "structure_is_from": "the Materials Project"}, {"formula": "Ca19In8N7", "space_group": "Fm-3m", "share_of_atoms": 0.315, "formation_energy_eV_per_atom": -0.843, "structure_is_from": "the Materials Project"}, {"formula": "Ca2InN", "space_group": "Cmcm", "share_of_atoms": 0.037, "formation_energy_eV_per_atom": -0.838, "structure_is_from": "the Materials Project"}], "energy_above_that_mixture_meV_per_atom": 9}, "notes_on_the_results": {"notes": ["The states at the Fermi level are averaged over about 0.1 eV. Its bands overlap so little that this average may be what gives it most of them, so they and the Sommerfeld coefficient are only rough.", "Through its 6 N, Ca1 shares edges with 12 Ca, and corners with 6 Ca (Ca–N–Ca 172 to 178°). Through its 3 N, Ca2 shares an edge with 1 Ca, and corners with 13 Ca (Ca–N–Ca 93 to 178°). Through their 3 N, Ca3 and Ca4 each share edges with 3 Ca, and corners with 9 Ca (Ca–N–Ca 93 to 168°). That count leaves out In.", "No other structure of this formula was found to lie lower.", "Only some starts reach its moments, and DFT often gives such a metal moments that the real one lacks, so this one's may not be real.", "It has no gap, as the valence and conduction bands overlap, by at least 0.05 eV.", "Its bands, in r²SCAN, touch or overlap only slightly, and that functional can close a real gap."]}, "run_times": {"relaxation_and_ground_state": ["The learned potential PET-MAD, first guess at the structure, which DFT may not use (24 atoms): 15 s on 4 vCPUs (AMD EPYC).", "r²SCAN single point (24 atoms, 16 k-points, spin-polarised): 44 s on 4 vCPUs (AMD EPYC).", "r²SCAN single point, 12 runs (light settings): from 9 s (24 atoms, 90 k-points) to 1.8 min (96 atoms, 3×3×3 k-mesh, spin-polarised) on 16 vCPUs (AMD EPYC), summing to 7.1 min.", "r²SCAN relaxation, 6 runs: from 23 s (24 atoms, 180 k-points, 3 steps) to 1.8 min (48 atoms, 90 k-points, spin-polarised, 4 steps) on 16 vCPUs (AMD EPYC), summing to 6.1 min.", "r²SCAN single point with band energies, 3 runs (48 atoms, 90 k-points, spin-polarised): from 2.4 min (bands at 29 k-points) to 3.4 min (bands at 32 k-points) on 16 vCPUs (AMD EPYC), summing to 8.3 min.", "Together these used 5.8 vCPU-hours."]}}